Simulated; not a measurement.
{"formula": "K2Mn3I8", "space_group": "C2/m", "property": "electric field gradients and quadrupole couplings", "method": {"name": "r²SCAN+U+rVV10 (U = 1.7 eV on Mn)", "program": "dft", "known_error": "In our tests on 74 crystals, none a known magnet or with a U, 83 quadrupole couplings lay typically 10% from the measured ones, but small ones can be far off, and in four salts with nearly degenerate d orbitals Fe's Mössbauer splittings were mostly 1.6 to 3 times too large."}, "notes": ["The gradients are for atoms at rest. Vzz is the tensor's principal value of largest size. A coupling is the size of eQVzz/h, for the isotope's tabulated quadrupole moment Q (Stone, IAEA, INDC(NDS)-0833, 2021). A site's number counts its element's sites in the structure's order.", "Spin–orbit coupling is left out, which can move the gradients at and beside I. In our tests it moved some heavy elements' by next to nothing, and Bi's in Bi₂Se₃ by over half.", "The gradients are those of the magnetic state, whose order, uneven filling of the orbitals or slight distortion can give a site a gradient or an asymmetry that the structure's symmetry forbids. Where it makes a site's atoms differ, the largest is given. An NQR line leaves out the hyperfine field of that order, which would split it.", "The remaining notes are on the crystal's structure and ground state.", "In our tests on five chlorides and bromides, the gap in r²SCAN with a U was up to 1.5 eV too narrow.", "With spin–orbit coupling a gap in r²SCAN+U+rVV10 is usually too narrow, so it needn't be nearer the real one than the gap without.", "r²SCAN+U+rVV10 can choose the wrong magnetic order, or give one to a crystal that really has none."], "caution": "The crystal's structure or ground state is in some doubt; see the notes after the results.", "values": {"sites": {"K": {"Vzz_1e21_V_per_m2": -1.31, "asymmetry": 0.01, "isotope": "39K", "quadrupole_coupling_size_MHz": 1.91, "highest_NQR_line_MHz": 0.957}, "Mn1": {"Vzz_1e21_V_per_m2": 1.86, "asymmetry": 0.0, "isotope": "55Mn", "quadrupole_coupling_size_MHz": 14.8, "highest_NQR_line_MHz": 4.44}, "Mn2": {"Vzz_1e21_V_per_m2": -0.54, "asymmetry": 0.14, "isotope": "55Mn", "quadrupole_coupling_size_MHz": 4.29, "highest_NQR_line_MHz": 1.28}, "I1": {"Vzz_1e21_V_per_m2": -4.63, "asymmetry": 0.48, "Vzz_axis": "at 65° to its shortest bond (to Mn)", "isotope": "127I", "quadrupole_coupling_size_MHz": 77.1, "highest_NQR_line_MHz": 22.2}, "I2": {"Vzz_1e21_V_per_m2": -25.1, "asymmetry": 0.15, "Vzz_axis": "at 90° to its shortest bond (to Mn)", "isotope": "127I", "quadrupole_coupling_size_MHz": 417, "highest_NQR_line_MHz": 125}, "I3": {"Vzz_1e21_V_per_m2": -21.3, "asymmetry": 0.21, "Vzz_axis": "at 86° to its shortest bond (to Mn)", "isotope": "127I", "quadrupole_coupling_size_MHz": 354, "highest_NQR_line_MHz": 105}}}, "structure": {"cell": {"a": 16.816, "b": 8.496, "c": 7.419, "beta": 107.25}, "sites": [["K", "4i", 0.257, 0, 0.8332], ["Mn", "2a", 0, 0, 0], ["Mn", "4h", 0, 0.2596, 0.5], ["I", "4i", 0.1021, 0, 0.3992], ["I", "4i", 0.3905, 0, 0.5602], ["I", "8j", 0.099, 0.2413, 0.8948]], "relaxed_in": "r²SCAN+U+rVV10 (U = 1.7 eV on Mn)", "starting_structure": "a calculated one from the Alexandria database"}, "ground_state": {"method": "r²SCAN+U+rVV10", "program": "dft", "energy_above_hull_meV_per_atom": 40, "magnetic_order": "antiferromagnetic"}, "notes_on_the_results": {"notes": ["By Löwdin's projections, I1's p orbital along the axis of Vzz holds 1.88 electrons, and the two across it 1.85 each on average; I2's p orbital along the axis of Vzz holds 1.96 electrons, and the two across it 1.82 each on average; I3's p orbital along the axis of Vzz holds 1.94 electrons, and the two across it 1.83 each on average. These counts move charge from anions to cations, so they compare only between sites with like neighbours, and to about 0.03 electron. In our tests an imbalance of under 0.2 electron followed the gradient poorly.", "The remaining notes are on the crystal's structure and ground state.", "The ground state's band edges weren't searched for again with spin–orbit coupling, so its gap with that may be too wide."]}, "run_times": {"this_property": ["r²SCAN+U+rVV10 single point with electric field gradients (26 atoms, 50 k-points, spin-polarised): 2.1 min on 16 vCPUs (AMD EPYC).", "r²SCAN+U+rVV10 single point (26 atoms, 50 k-points, spin-polarised): 3.3 min on 16 vCPUs (Intel Xeon).", "Together these used 88 vCPU-minutes."]}}